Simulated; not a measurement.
{"formula": "AcCuSb2", "space_group": "P4/nmm", "property": "relaxed structure and formation energy", "method": {"name": "r²SCAN+rVV10", "program": "dft", "known_error": "On compounds with a large volume per atom in our tests, it missed measured formation enthalpies by 0.06 eV per atom and volumes by 1.7% on average."}, "notes": ["A learned potential took the relaxation's first steps, and DFT finished it. No distortion of lower symmetry was looked for, except any that an order of spins or orbitals brings, so the crystal may be unstable against one.", "The values with spin–orbit coupling rest on a further run, with no atom moved. All the others leave it out.", "The hull is built from a list of measured and predicted phases of these elements, in the same method. Most of those were relaxed by a learned potential and then loosely by DFT, which in a few left the potential's cell as it was.", "In our tests the cohesive energies of 22 transition metals missed by 0.4 eV per atom on average, and a compound carries its elements' errors in proportion.", "The states at the Fermi level are averaged over about 0.1 eV.", "A label such as Sb1 counts that element's sites, in the structure's order.", "The formation energy is relative to fcc Ac, fcc Cu and rhombohedral Sb.", "Our list of phases has no other structure of this formula, so none was compared.", "Actinium has no stable isotope, so this crystal is radioactive."], "values": {"formation_energy_eV_per_atom": -0.806, "energy_above_hull_meV_per_atom": 0, "cohesive_energy_eV_per_atom": 4.2, "band_gap_eV": 0.0, "states_at_fermi_level_per_eV_per_atom": 0.29, "unenhanced_sommerfeld_coefficient_mJ_per_K2_per_mol_of_atoms": 0.67, "density_g_per_cm3": 8.34, "volume_Å3_per_atom": 26.58, "magnetic_order": "none", "formation_energy_with_spin_orbit_eV_per_atom": -0.805, "band_gap_with_spin_orbit_eV": 0.0, "states_at_fermi_level_with_spin_orbit_per_eV_per_atom": 0.29, "dimensions_of_bonding": 3, "is_polar": false, "nearest_neighbours_Å": {"Cu–Sb": 2.66, "Sb–Sb": 3.13, "Ac–Sb": 3.36}, "neighbours": {"Ac": "8 Sb (4 at 3.36 and 4 at 3.51 Å) and 4 Cu at 3.49 Å [1 more Sb at 4.18 Å]", "Cu": "4 Sb at 2.66 Å, 4 Cu at 3.13 Å and 4 Ac at 3.49 Å", "Sb1": "4 Sb at 3.13 Å and 4 Ac at 3.51 Å", "Sb2": "4 Cu at 2.66 Å and 4 Ac at 3.36 Å"}, "lowest_mixture_of_other_formulas": [{"formula": "Ac4Cu3Sb8", "space_group": "I-42m", "share_of_atoms": 0.938, "formation_energy_eV_per_atom": -0.849, "structure_is_by_analogy": true}, {"formula": "Cu", "share_of_atoms": 0.062}], "energy_above_that_mixture_meV_per_atom": -9}, "structure": {"origin_choice": 2, "cell": {"a": 4.426, "c": 10.855}, "sites": [["Ac", "2c", 0.25, 0.25, 0.2488], ["Cu", "2a", 0.75, 0.25, 0], ["Sb", "2b", 0.75, 0.25, 0.5], ["Sb", "2c", 0.25, 0.25, 0.8636]], "relaxed_in": "r²SCAN+rVV10", "before_relaxation": {"source": "a calculated one from the Open Quantum Materials Database", "space_group": "P4/nmm", "origin_choice": 2, "cell": {"a": 4.5, "c": 10.633}, "sites": [["Ac", "2c", 0.25, 0.25, 0.2484], ["Cu", "2a", 0.75, 0.25, 0], ["Sb", "2b", 0.75, 0.25, 0.5], ["Sb", "2c", 0.25, 0.25, 0.8616]]}}, "notes_on_the_results": {"notes": ["The relaxed crystal is itself among the listed phases, one built by analogy with a form of LaCuSb₂.", "No lower state came from starting with parallel spins.", "Its electrons could fill whole bands, but these overlap the next by at least 0.93 eV."]}, "run_times": {"relaxation_and_ground_state": ["The learned potential PET-MAD, first guess at the structure, which DFT may not use (8 atoms): 12 s on 4 vCPUs (Intel Xeon).", "r²SCAN+rVV10 single point, 5 runs (8 atoms): from 34 s (144 k-points, light settings) to 98 s (144 k-points, spin-polarised, light settings) on 4 vCPUs (Intel Xeon), summing to 5.5 min.", "r²SCAN+rVV10 relaxation (8 atoms, 192 k-points, 6 steps): 47 s on 16 vCPUs (Intel Xeon).", "r²SCAN+rVV10 single point with band energies (8 atoms, 200 k-points, bands at 121 k-points): 24 s on 16 vCPUs (Intel Xeon).", "r²SCAN+rVV10 single point with density of states (8 atoms, 147 k-points, 1,176-point k-mesh for the density of states): 18 s on 16 vCPUs (Intel Xeon).", "r²SCAN+rVV10+SOC single point with density of states (8 atoms, 147 k-points, 1,176-point k-mesh for the density of states): 2.8 min on 16 vCPUs (Intel Xeon).", "Together these used 92 vCPU-minutes."]}}